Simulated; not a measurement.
{"fragment": "SiH3N(CH3)2", "formula": "SiC2H9N", "covered_by": "CO*, 4 in the cell, or 3.6 a nm²", "face": "CoSi₂(111)", "about": "Part of a network of reactions for the thermal atomic layer deposition of CoSi2 on itself. The slab was cut from the crystal at rev-vdW-DF2's lattice (a = 5.349 Å), and is 10.7 Å thick, with its lowest 50% of atoms held and Si outermost. In rev-vdW-DF2 it had the lowest surface energy of 18 endings of 9 low-index faces that aren't polar, each in its smallest cell, at chemical potentials midway between those of the film's equilibria with its two neighbouring solids. In rev-vdW-DF2's tests of this slab with Cl, CO and an adatom, a finer k-mesh than the energies' moved an energy of adsorption by up to 0.02 eV (1.6%), a wider cell (where the site was the same) by 0.01 eV (1.2%), and more held layers by 0.09 eV (7.5%), where the percentages are of those energies' mean size.", "method": "Plane-wave PAW DFT in our DFT code. rev-vdW-DF2 made the structures and vibrations, from starts that learned potentials proposed, and r²SCAN+rVV10, optB88-vdW and RPBE are single points on those structures. optB88-vdW is close kin to rev-vdW-DF2, so their agreement shows little. RPBE has no dispersion, so it binds large fragments too weakly, to the slab and to each other. A star marks what is adsorbed. Energies are electronic, with no zero-point energy unless they say so. PET-MAD ran with D3 dispersion. The slab is Co36Si72, with its lowest 54 atoms held, in a cell of 1.12 nm² by 27.5 Å, with a dipole correction. Its k-mesh is 2×2 shifted for structures and 3×3 shifted for energies, which are extrapolated from a Gaussian smearing of 0.2 eV. Each energy had a search for lower electronic states. rev-vdW-DF2's also tested for a magnet, and the other methods have spin only where it found one. In a bond or a structure the slab's atoms are marked (s) and the layer's (l), and z is from the slab's highest atom under the layer alone. Atoms count as bonded within 1.22 times the sum of their covalent radii plus 0.1 Å, and hollows of different stacking aren't told apart. Wavenumbers are with the slab held still, so by the reduced mass the stretch of a bond to one of its atoms is too low, by up to about half where that atom is much the lighter. The layer is held still too, so the stretch of a heavy atom's bond to one of its light atoms can be several times too low. The layer's copies are spectators, and whatever the equation names is added to them. Every structure has that same count, which stay whole on the slab but are arranged anew, and its energy is taken against the layer alone, as its own search arranged it, which needn't be the lowest way. What is added can squeeze the spectators into the rest of a small cell, which can cost more than on a wide face at this coverage. Only a metal atom that is added, bare or in a complex, may bond to spectators, and not if one of its ligands is their like. Any other bond to one counts as another species, and so as another step. Whether such a layer would form, or last at a process's temperature, isn't tested here.", "the_layer_alone_in_rev-vdW-DF2": {"copies_by_their_bonds": {"C to 1 Co": 4}}, "known_errors": ["Against 9 binding energies of H, O and small molecules on Ru, Rh and Ir, derived from measurements, the mean absolute error was 0.33 eV (29% of the mean size) in rev-vdW-DF2, 0.49 (43%) in r²SCAN+rVV10, 0.33 (29%) in optB88-vdW and 0.29 (25%) in RPBE. In rev-vdW-DF2, all of them were too strong. RPBE's error is mostly that of NH₃ and two alkanes, which it binds too weakly or not at all. In rev-vdW-DF2, 7 differences between them of over 0.2 eV (0.61 on average) were 25% off, and 100% had the right sign. So rev-vdW-DF2 missed our pass mark (0.2 eV and 25%, with differences under 50% off and 85% right in sign). Trends between faces are barely tested. No measured case had a halogen, a precursor or a large ligand, or was on Mo or a compound.", "That check is of clean faces. Among spectators only two values were checked, water's binding among O on Ru and CO's barrier to burning among O on Rh (with 0.44 of a layer, against the measured 0.5), and the mean absolute error was 0.18 eV (20% of the mean size) in rev-vdW-DF2, 0.33 (37%) in r²SCAN+rVV10, 0.18 (21%) in optB88-vdW and 0.27 (30%) in RPBE. These are too few for a pass.", "A lower arrangement may exist. A fragment that is no step's reactant has seldom had such a start.", "Of 161 random states and tops on covered faces, a search twice as long from another seed found one lower by over 0.1 eV for 29 (18%), by 1.12 eV at most, and only a higher one for 25. It found one for 1 of the 2 that had none.", "In 14 random cases with no spin in the narrower cells, VASP's r²SCAN+rVV10 gave the saddles' heights over their two ends within 0.008 eV of this program's on average (1.0% of their mean size), and 0.04 eV at worst."], "search": "The learned potential PET-MAD relaxed 56 starts, and then 32 changes to the lowest. The starts brought the free molecule down onto the layer or into a hole in it, or took its poses from the clean face, so a lower form may lie behind a barrier. Another learned potential relaxed the lowest again. DFT relaxed 4 of the proposed structures.", "reaction": "SiH3N(CH3)2(g) → SiH3N(CH3)2*", "its_energy_eV": {"covered": {"rev-vdW-DF2": -1.0, "r²SCAN+rVV10": -1.07, "optB88-vdW": -1.09, "RPBE": 0.3, "range": "1.39 eV, 161% of their mean size (0.09 eV without RPBE)", "signs": "differ, but only by RPBE's"}, "clean": {"rev-vdW-DF2": -1.0, "r²SCAN+rVV10": -1.15, "optB88-vdW": -1.03, "RPBE": 0.07}}, "rise_from_the_clean_face_eV": {"rev-vdW-DF2": 0.01, "r²SCAN+rVV10": 0.07, "optB88-vdW": -0.06, "RPBE": 0.23, "range": "0.29 eV, of values near zero (0.13 eV without RPBE)", "signs": "differ"}, "in_rev-vdW-DF2": {"bonded": "N to 1 Si", "bonded_on_the_clean_face": "N to 1 Si", "bonds_to_the_slab_Å": {"N5–Si(s)": [2.09]}, "own_bonds_Å": {"C1–N5": 1.49, "N5–C6": 1.49, "N5–Si10": 1.83, "Si10–H11": 1.48, "Si10–H12": 1.48, "Si10–H13": 1.49}, "bader_charge_e": 0.0, "bader_charges_e": {"C1": 0.26, "N5": -1.48, "C6": 0.26, "Si10": 2.71}, "work_function_eV": {"the_layer_alone": 5.38, "with_it": 4.39}, "wavenumbers_cm-1": "44 86 103 126 171 191 228 266 271 294 344 415 604 630 671 858 880 894 912 998 1074 1106 1146 1212 1374 1400 1417 1434 1436 1451 2161 2199 2230 2929 2936 2999 3006 3024 3026", "to_the_nearest_spectators_Å": ["H7–C(l) 2.80", "H12–O(l) 2.96", "C1–O(l) 3.15"], "structure_Å": "C1 0.00 0.00 2.73; H2 -0.02 -0.02 3.83; H3 -0.93 0.44 2.35; H4 0.10 -1.03 2.35; N5 1.16 0.81 2.25; C6 2.41 0.19 2.75; H7 2.50 -0.82 2.33; H8 2.39 0.11 3.85; H9 3.28 0.79 2.44; Si10 1.00 2.48 2.99; H11 2.05 3.35 2.42; H12 -0.39 2.96 2.77; H13 1.23 2.24 4.44; Si(s) 1.18 0.80 0.16; C(l) 5.09 -1.46 1.46; O(l) -2.45 5.07 2.63; O(l) -2.74 -1.55 2.60"}, "run_times": ["a search for a fragment's layers with the learned potential PET-MAD (144 atoms): 5,457 s on 16 vCPUs (AMD EPYC).", "anneals by molecular dynamics, and relaxations with a learned potential, and not DFT (116 atoms): 148 s on one shared H100.", "relaxations with a learned potential, and not DFT, 2 runs (116 to 129 atoms): 1 to 2 s each on one shared H100.", "rev-vdW-DF2 relaxation of a slab in our DFT code, 8 runs (116 to 129 atoms): 92 to 283 s each on 16 vCPUs (AMD EPYC, Intel Xeon).", "rev-vdW-DF2 single point on a slab in our DFT code, with a search for lower electronic states, 3 runs (116 to 129 atoms): 50 to 469 s each on 16 vCPUs (AMD EPYC, Intel Xeon).", "a search for a fragment's poses with the learned potential PET-MAD (121 atoms): 1,353 s on 16 vCPUs (AMD EPYC).", "a search for a fragment's poses among spectators with the learned potential PET-MAD (129 atoms): 839 s on 16 vCPUs (AMD EPYC).", "r²SCAN+rVV10 single point on a slab in our DFT code, with a search for lower electronic states, 2 runs (116 to 129 atoms): 223 to 226 s each on 16 vCPUs (AMD EPYC).", "optB88-vdW single point on a slab in our DFT code, with a search for lower electronic states, 2 runs (116 to 129 atoms): 78 to 83 s each on 16 vCPUs (AMD EPYC, Intel Xeon).", "RPBE single point on a slab in our DFT code, with a search for lower electronic states, 2 runs (116 to 129 atoms): 49 to 124 s each on 16 vCPUs (AMD EPYC, Intel Xeon).", "rev-vdW-DF2 force constants of an adsorbate by finite differences in our DFT code, 3 runs (129 atoms): 454 to 1,467 s each on 16 vCPUs (AMD EPYC, Intel Xeon)."]}